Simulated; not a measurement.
{"formula": "LaFeSi", "space_group": "P4/nmm", "property": "phonon-limited electrical resistivity", "method": {"name": "An attempt at harmonic phonons and their coupling to the electrons by linear response in r²SCAN, without spin–orbit coupling, and then at the Boltzmann equation, whose result our own script scales to the converged plasma energy", "program": "dft", "known_error": "In our tests it gave 0.35 to 1.6 times the measured resistivities of 37 compounds, and typically 0.85 times."}, "notes": ["The DFT code relaxed the crystal again in r²SCAN, where its volume is 2.6% smaller, its cell's proportions change by 6% and its atoms move by up to 0.16 Å. Linear response gave its harmonic phonons and their coupling to the electrons, on a mesh that stands for a supercell 12 Å wide. The electrons' smearing of 0.4 eV, with which the phonons were calculated, can hide a weak charge-density wave. For the sums over the Fermi surface, the phonons and their coupling were interpolated onto a much denser mesh.", "Spin fluctuations are left out, and if they are strong here they would add to the resistivity.", "The remaining notes are on the crystal's structure and ground state.", "r²SCAN puts the magnetic metals Cr, Fe and Co too low in energy beside many of their compounds, so one that has been made can seem unstable, most of all where that element is among its competing phases.", "r²SCAN can give a metal moments that are too large, or that the real one lacks, and can choose the wrong order."], "caution": "Some of these results are doubtful; see the notes after them.", "structure": {"origin_choice": 2, "cell": {"a": 4.194, "c": 7.048}, "sites": [["La", "2c", 0.25, 0.25, 0.3192], ["Fe", "2a", 0.75, 0.25, 0], ["Si", "2c", 0.25, 0.25, 0.8272]], "relaxed_in": "r²SCAN", "starting_structure": "a calculated one from the Materials Project"}, "values": {"resistivity_300K_microohm_cm": null}, "ground_state": {"method": "r²SCAN", "program": "dft", "energy_above_hull_meV_per_atom": 62, "magnetic_order": "antiferromagnetic"}, "notes_on_the_results": {"notes": ["No value is given. The ground state has moments, which a run in PBEsol didn't keep, and this calculation is of the crystal without them.", "The run's numbers follow all the same. They may be far off.", "By the Boltzmann equation, phonons give a perfect crystal 66.5 μΩ cm at 300 K, as the inverse of its mean conductivity. It is 68.1 in the plane of a and b, and 63.6 along c.", "Carriers, in r²SCAN: a plasma energy of 3.24 eV, 1.04 states per eV per atom at the Fermi level, and a root mean square speed of 0.28 × 10⁶ m/s. The plasma energy is a root mean square over directions. It is 3.15 in the plane of a and b, and 3.42 along c. The density of states is averaged over much less than 0.1 eV, and a mean over that range differs from it.", "Scattering: λ = 0.55, and λ_tr = 0.62 with each collision counted by how much it turns the current. Half of λ_tr comes from phonons under 12.5 meV. The lifetime, by Drude's formula, is 7.00 fs.", "In μΩ cm, the resistivity is 1207 λ_tr over the square of the plasma energy in eV, times 0.95 for how fully 300 K excites the phonons, and times 0.98 for the rest: the current favours the states that scatter least, and the bands change within kT of the Fermi level. With only the temperature and the phonons' excitation changed, as in Ziman's formula, it rises by 0.365% per K at 300 K, and falls to 11.3 μΩ cm at 77 K, where that formula errs high. Half of the resistivity at 77 K comes from phonons under 11.5 meV.", "The mean free path, weighted by the current, is 2.41 nm. That is so short that a real crystal's resistivity would begin to saturate, below this value. A square wire 8 nm wide along c, the best of three directions at right angles, would have 77.0 μΩ cm, if its walls scatter every electron diffusely. Wires in other directions may differ: in our two tests on cubic metals, they gave up to 7% more in NiAl, and about twice as much in ReO₃.", "By Drude's formula, the resistivity is scaled from the plasma energy on the Fermi surface's mesh to the converged one. The mean free path isn't scaled, and its change with the mesh isn't given. With an eighth of the points on the mesh for the Fermi surface, the resistivity comes out within 1%, and the wire's differs by 1%. The density of states on the mesh for the Fermi surface is 3% below the converged one, so λ is probably about as much too low. The figure that is given for the states at the Fermi level is the converged one, and not the mesh's. The phonons' own mesh wasn't refined. At q = (0.5, 0, 0), q = (0.5, 0, 0.5), q = (0.5, 0.5, 0) and q = (0.5, 0.5, 0.5) in the reciprocal axes of the cell that is given, where a distortion would double the primitive cell, the phonons are merely interpolated, so an instability there could be missed.", "The remaining notes are on the crystal's structure and ground state.", "In its magnetic order, a distortion strains the crystal by up to 0.8%, which is averaged out in the structure that is given."]}, "run_times": {"this_property": ["r²SCAN single point, 2 runs (6 atoms): 6 s (72 k-points) and 15 s (720 k-points) on 4 vCPUs (AMD EPYC).", "r²SCAN relaxation (6 atoms, 294 k-points, 6 steps): 16 s on 4 vCPUs (AMD EPYC).", "r²SCAN DFPT electron–phonon coupling with its ground state, Boltzmann resistivity and Eliashberg equations (6 atoms, 486 k-points, 18-point q-mesh, 9,216-point fine k- and q-mesh): 5.9 min on 60 vCPUs (Intel Xeon).", "Together these used 5.9 vCPU-hours."]}}